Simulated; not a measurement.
{"formula": "RbMgScF6", "space_group": "Imma", "property": "spin–orbit splittings at the band edges", "method": {"name": "r²SCAN with spin–orbit coupling", "program": "dft", "known_error": "In our tests on 11 semiconductors with no atom heavier than tellurium, r²SCAN's split-off energies were typically 5% under the measured ones (in Carrier and Wei, arXiv:cond-mat/0403409), while its gaps are usually too narrow, and its spin splittings have had only one test against measurement (Sakano et al., arXiv:1205.3005)."}, "notes": ["The bands, and so the gap, were made self-consistent with spin–orbit coupling, with no atom moved.", "The crystal has an inversion, which with time reversal keeps every level twofold, so no band's spins are split.", "Coordinates of k are in the reciprocal axes of the conventional cell.", "The remaining notes are on the crystal's structure and ground state.", "The gap of a halide in r²SCAN is typically 25 to 35% too narrow, by our tests."], "values": {"r²SCAN_gap_without_the_coupling_eV": 6.89, "r²SCAN_gap_with_the_coupling_eV": 6.89, "valence_top_at": "zone-boundary point k = (0, 0, 1)", "conduction_bottom_at": "Γ", "valence_spin_splitting_meV": 0, "valence_spin_splitting_coefficient_α_eV_Å": 0, "conduction_spin_splitting_meV": 0, "conduction_spin_splitting_coefficient_α_eV_Å": 0}, "structure": {"cell": {"a": 7.288, "b": 7.575, "c": 10.54}, "sites": [["Rb", "4e", 0, 0.25, 0.5766], ["Mg", "4c", 0.25, 0.25, 0.25], ["Sc", "4a", 0, 0, 0], ["F", "4e", 0, 0.25, 0.3085], ["F", "4e", 0, 0.25, 0.9272], ["F", "16j", 0.2012, 0.0633, 0.1203]], "relaxed_in": "r²SCAN", "starting_structure": "a calculated one from the Alexandria database"}, "ground_state": {"method": "r²SCAN", "program": "dft", "energy_above_hull_meV_per_atom": 21, "magnetic_order": "none"}, "notes_on_the_results": {"notes": ["Without the coupling, neither edge is a threefold level that lies clear of the other bands, so no split-off energy is given."]}, "run_times": {"this_property": ["r²SCAN+SOC single point with band energies (18 atoms, 45 k-points, with a search for the band edges over many further k-points): 23 s on 16 vCPUs (Intel Xeon)."]}}